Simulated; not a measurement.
{"series": "Wet etching of Si(CH₃)(OH)₂–CH₃, with 3 further water molecules", "what_changes": "the etchant", "about": "These values are gathered from the members' own records, and the series may have further members that aren't given here. A pair of members is compared in the methods that have both. The methods disagree on it if two put it in opposite orders, each by more than any stated margin, and it's otherwise too close to tell if one is within that margin. Signs are counted likewise. A percentage is null where the mean size is within the margin. Agreement between methods doesn't show that they're right.", "quantities": [{"quantity": "the free-energy barrier at 25 °C, in kJ/mol, as the largest rise from the separate reactants, their complex or an intermediate", "methods_and_checks": ["Each cluster is a free molecule, whose name gives the bond that breaks after a dash, or as atoms 1 and 2 of its SMILES, and one step's rate isn't a film's etch rate. The functionals' values are def2-TZVPD single points by PySCF 2.15.1, in SMD water unless another continuum is named, on B3LYP-D4's structures, which a learned potential proposed, and with B3LYP-D4's vibrations. Any CCSD(T) is Psi4 1.11's DLPNO, with MP2's correction to the basis limit and ωB97M-V's solvation. The separate reactants are the cluster alone, and the etchant with its waters, each at 1 mol/L but for water, which is pure. Every method's barrier is along the path whose top is the lowest found by ωB97M-V, though it may start from a minimum beside that path, and every method's highest free energy is on that same path, which needn't be the lowest by the other methods. These calculations missed their check against measurements. ωB97M-V's barriers are 13 kJ/mol (17%) off on average for molecules in water, and order 49 of 53 clearly different pairs rightly, but its differences are about as far off as the measured ones are large. Against films' etch rates it's 27 kJ/mol (30%) off for Si, Ge and their compounds, and 44 (54%) too low for metals' oxides. It orders only 24 of 35 clear pairs of films rightly, and wrongly makes nitride faster than silica in dilute HF, and Ge slower than Si in H₂O₂.", {"for": ["OH⁻", "H₃O⁺ (hydrolysis)"], "about": "Water's own path also runs in such a bath, so a barrier above water's doesn't mean that this etchant slows the step."}, {"for": ["H₃O⁺ (hydrolysis)"], "about": "H₃O⁺ has to stay beside the bond, and one of its own few waters attacks, so its barrier is probably higher than in a bath. "}], "members": [{"member": "water", "note": "Dissociative.", "ωB97M-V": 202.9, "PBE0-D3(BJ)": 189.3, "r²SCAN-D4": 175.2, "LC-ωPBE-D3(BJ)": 203.0, "CCSD(T)": 215.4, "ωB97M-V in C-PCM": 208.7}, {"member": "OH⁻", "note": "Associative. Its record lists a doubt.", "ωB97M-V": 132.8, "PBE0-D3(BJ)": 140.0, "r²SCAN-D4": 136.9, "LC-ωPBE-D3(BJ)": 151.5, "CCSD(T)": 136.7, "ωB97M-V in C-PCM": 128.0}, {"member": "H₃O⁺ (hydrolysis)", "note": "Dissociative.", "PBE0-D3(BJ)": 153.0, "r²SCAN-D4": 144.8, "LC-ωPBE-D3(BJ)": 165.0, "CCSD(T)": 171.1, "ωB97M-V in C-PCM": 158.2}, {"member": "HF", "note": "Dissociative.", "ωB97M-V": 166.2, "PBE0-D3(BJ)": 158.7, "r²SCAN-D4": 145.9, "LC-ωPBE-D3(BJ)": 167.7, "CCSD(T)": 178.7, "ωB97M-V in C-PCM": 168.7}, {"member": "F⁻", "note": "Associative.", "ωB97M-V": 166.8, "PBE0-D3(BJ)": 165.9, "r²SCAN-D4": 154.6, "LC-ωPBE-D3(BJ)": 183.6, "CCSD(T)": 168.5, "ωB97M-V in C-PCM": 160.0}, {"member": "HF₂⁻", "note": "Associative.", "ωB97M-V": 161.6, "PBE0-D3(BJ)": 164.5, "r²SCAN-D4": 148.3, "LC-ωPBE-D3(BJ)": 176.6, "CCSD(T)": 168.6, "ωB97M-V in C-PCM": 159.5}]}, {"quantity": "the path's highest free energy above the separate reactants at 25 °C, in kJ/mol", "methods_and_checks": ["Each cluster is a free molecule, whose name gives the bond that breaks after a dash, or as atoms 1 and 2 of its SMILES, and one step's rate isn't a film's etch rate. The functionals' values are def2-TZVPD single points by PySCF 2.15.1, in SMD water unless another continuum is named, on B3LYP-D4's structures, which a learned potential proposed, and with B3LYP-D4's vibrations. Any CCSD(T) is Psi4 1.11's DLPNO, with MP2's correction to the basis limit and ωB97M-V's solvation. The separate reactants are the cluster alone, and the etchant with its waters, each at 1 mol/L but for water, which is pure. Every method's barrier is along the path whose top is the lowest found by ωB97M-V, though it may start from a minimum beside that path, and every method's highest free energy is on that same path, which needn't be the lowest by the other methods. These calculations missed their check against measurements. ωB97M-V's barriers are 13 kJ/mol (17%) off on average for molecules in water, and order 49 of 53 clearly different pairs rightly, but its differences are about as far off as the measured ones are large. Against films' etch rates it's 27 kJ/mol (30%) off for Si, Ge and their compounds, and 44 (54%) too low for metals' oxides. It orders only 24 of 35 clear pairs of films rightly, and wrongly makes nitride faster than silica in dilute HF, and Ge slower than Si in H₂O₂.", {"for": ["OH⁻", "H₃O⁺ (hydrolysis)"], "about": "Water's own path also runs in such a bath, so a barrier above water's doesn't mean that this etchant slows the step."}, {"for": ["H₃O⁺ (hydrolysis)"], "about": "H₃O⁺ has to stay beside the bond, and one of its own few waters attacks, so its barrier is probably higher than in a bath. "}], "members": [{"member": "water", "ωB97M-V": 202.9, "PBE0-D3(BJ)": 189.3, "r²SCAN-D4": 175.2, "LC-ωPBE-D3(BJ)": 203.0, "CCSD(T)": 215.4, "ωB97M-V in C-PCM": 208.7}, {"member": "OH⁻", "ωB97M-V": 132.7, "PBE0-D3(BJ)": 137.6, "r²SCAN-D4": 131.8, "LC-ωPBE-D3(BJ)": 151.5, "CCSD(T)": 134.2, "ωB97M-V in C-PCM": 124.1}, {"member": "H₃O⁺ (hydrolysis)", "PBE0-D3(BJ)": 153.0, "r²SCAN-D4": 144.8, "LC-ωPBE-D3(BJ)": 165.0, "CCSD(T)": 171.1, "ωB97M-V in C-PCM": 158.2}, {"member": "HF", "ωB97M-V": 166.2, "PBE0-D3(BJ)": 158.7, "r²SCAN-D4": 145.9, "LC-ωPBE-D3(BJ)": 167.7, "CCSD(T)": 178.7, "ωB97M-V in C-PCM": 168.7}, {"member": "F⁻", "ωB97M-V": 166.8, "PBE0-D3(BJ)": 165.9, "r²SCAN-D4": 154.6, "LC-ωPBE-D3(BJ)": 183.6, "CCSD(T)": 168.5, "ωB97M-V in C-PCM": 160.0}, {"member": "HF₂⁻", "ωB97M-V": 161.6, "PBE0-D3(BJ)": 164.5, "r²SCAN-D4": 148.3, "LC-ωPBE-D3(BJ)": 176.6, "CCSD(T)": 168.6, "ωB97M-V in C-PCM": 159.5}]}, {"quantity": "the free energy of the whole reaction with the neutral reagent, between separate molecules with no explicit water at 25 °C, in kJ/mol", "methods_and_checks": ["Each cluster is a free molecule, whose name gives the bond that breaks after a dash, or as atoms 1 and 2 of its SMILES, and one step's rate isn't a film's etch rate. The functionals' values are def2-TZVPD single points by PySCF 2.15.1, in SMD water unless another continuum is named, on B3LYP-D4's structures, which a learned potential proposed, and with B3LYP-D4's vibrations. Any CCSD(T) is Psi4 1.11's DLPNO, with MP2's correction to the basis limit and ωB97M-V's solvation. The separate reactants are the cluster alone, and the etchant with its waters, each at 1 mol/L but for water, which is pure.", "Against eight measured equilibria, ωB97M-V's net reactions are 28 kJ/mol (109%) too favourable for the four in which HF replaces a borate's OH, and 6 (47%) off on average for the rest.", {"for": ["HF"], "about": "Against the NBS tables (Wagman et al., J. Phys. Chem. Ref. Data 11, Suppl. 2, 1982), ωB97M-V in SMD hydrates a lone HF 14 kJ/mol (43%) too weakly, and a water 4 kJ/mol (16%) too strongly, which by itself makes the side with HF too high."}], "members": [{"member": "water", "ωB97M-V": -105.1, "PBE0-D3(BJ)": -99.2, "r²SCAN-D4": -109.5, "LC-ωPBE-D3(BJ)": -100.0, "CCSD(T)": -105.1, "ωB97M-V in C-PCM": -113.1}, {"member": "HF", "ωB97M-V": -144.6, "PBE0-D3(BJ)": -137.0, "r²SCAN-D4": -150.4, "LC-ωPBE-D3(BJ)": -138.5, "CCSD(T)": -144.4, "ωB97M-V in C-PCM": -150.0}], "agreement": {"margin": 4.0, "all methods": {"on_each_member's_sign": {"agree": 2, "disagree": 0}, "on_each_pair's_order": {"agree": 1, "disagree": 0}}, "PBE0-D3(BJ) against ωB97M-V": {"on_each_member's_sign": {"agree": 2, "disagree": 0}, "on_each_pair's_order": {"agree": 1, "disagree": 0}, "mean_difference": 6.75, "mean_absolute_difference_as_percent_of_the_mean_size": 5.4, "mean_absolute_difference_in_changes_between_members_as_percent_of_their_mean_size": 4.3}, "r²SCAN-D4 against ωB97M-V": {"on_each_member's_sign": {"agree": 2, "disagree": 0}, "on_each_pair's_order": {"agree": 1, "disagree": 0}, "mean_difference": -5.1, "mean_absolute_difference_as_percent_of_the_mean_size": 4.1, "mean_absolute_difference_in_changes_between_members_as_percent_of_their_mean_size": 3.5}, "LC-ωPBE-D3(BJ) against ωB97M-V": {"on_each_member's_sign": {"agree": 2, "disagree": 0}, "on_each_pair's_order": {"agree": 1, "disagree": 0}, "mean_difference": 5.6, "mean_absolute_difference_as_percent_of_the_mean_size": 4.5, "mean_absolute_difference_in_changes_between_members_as_percent_of_their_mean_size": 2.5}, "CCSD(T) against ωB97M-V": {"on_each_member's_sign": {"agree": 2, "disagree": 0}, "on_each_pair's_order": {"agree": 1, "disagree": 0}, "mean_difference": 0.1, "mean_absolute_difference_as_percent_of_the_mean_size": 0.1, "mean_absolute_difference_in_changes_between_members_as_percent_of_their_mean_size": 0.5}, "ωB97M-V in C-PCM against ωB97M-V": {"on_each_member's_sign": {"agree": 2, "disagree": 0}, "on_each_pair's_order": {"agree": 1, "disagree": 0}, "mean_difference": -6.7, "mean_absolute_difference_as_percent_of_the_mean_size": 5.4, "mean_absolute_difference_in_changes_between_members_as_percent_of_their_mean_size": 6.6}}}]}